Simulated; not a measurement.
{"material": "Ni in Ti", "family": "solutes and basal stacking faults in ruthenium and titanium", "design": {"metal": "Ti", "solute": "Ni"}, "subject": "A solute's effect on the basal stacking fault I₂ of an hcp metal", "method": "The DFT code: r²SCAN with PAW at 420 eV and Gaussian smearing of 0.2 eV, extrapolated to none. Periodic stacks of six basal layers of four atoms, with and without the intrinsic fault I₂, have their atoms relaxed in a fixed cell, on a mesh of 17×17×6 k-points in Ru and 15×15×6 in Ti. A solute's volume comes from the stress in a crystal of 96 atoms, which the learned potential PET-OMat (for Ru) or PET-MAD (for Ti) relaxes first. V, Cr, Mn, Fe and Co are given a starting spin. If that potential finds that a rattle lowers any stack with the solute, all four start from its rattled minima, on a coarser mesh.", "check_against_measurements": {"summary": "No measured slope was found for any hcp metal, so the checks are on others. Five solutes' slopes in Cu and Ag were off by 60% of their size, and the ratio between two pure fcc metals' faults by about 30%. A sixth slope, of Mg in Al (Kritzinger 1967), whose measured change is within its own error, was missed by 36 mJ/m² for each at.%. The one hcp metal with a measured fault, Co, came out with the wrong sign (−75 mJ/m², against 27, Korner 1983), and so isn't offered.", "properties": {"slope of the stacking-fault energy": {"bar": "unchecked", "least_change_taken_as_resolved": "20 mJ/m² per at.%"}}}, "limits": "All is at 0 K. The solute takes the place of a metal atom and lies at random, so it doesn't gather at the fault, and whether it would dissolve or precipitate isn't tested. Each solute has six images of itself two bond lengths away in its layer, with their spins parallel, and the slope is that between 0 and 4.2 at.%. A solute with spin starts from one state in each cell, and no lower one is sought.", "values": [{"property": "volume that one dissolved atom adds", "value": -8.672, "unit": "Å³"}, {"property": "stacking-fault energy of the pure metal", "value": 349.498, "unit": "mJ/m²"}, {"property": "slope of the stacking-fault energy", "value": -9.368, "unit": "mJ/m² per at.%"}], "report": "Ti is hcp here, with a = 2.935 Å, c = 4.637 Å and a bulk modulus of 118 GPa.\nIn the grain, Ni (in place of one Ti, 12 neighbours at 2.78–2.91 Å and the next at 4.15) changes the volume by -8.67 Å³, or -50% of one Ti atom's. The learned potential PET-MAD relaxed that cell, and r²SCAN relaxed it further.\nAt 0 K, the intrinsic stacking fault of pure Ti costs 349.5 mJ/m². With Ni as a quarter of the first, second or third layer from the fault, it costs 333.2, 266.2 or 331.9. Their mean, 310.5, stands for a random solution of 4.2 at.%, at that solution's own volume, so each at.% changes the fault's energy by -9.37 mJ/m².", "cells": [{"cell": "clean grain", "k_mesh": [5, 5, 4], "energy_eV": -240419.26746947475, "stress_GPa": [[-0.0823, -0.0, 0.0], [-0.0, -0.0823, 0.0], [0.0, 0.0, -0.0944]], "total_site_moment_bohr_magnetons": 0.0, "start_made_by": "the ideal lattice", "start_angstrom": {"symbols": ["Ti", "Ti", "Ti", "Ti", "Ti", "Ti", "Ti", "Ti", "Ti", "Ti", "Ti", "Ti", "Ti", "Ti", "Ti", "Ti", "Ti", "Ti", "Ti", "Ti", "Ti", "Ti", "Ti", "Ti", "Ti", "Ti", "Ti", "Ti", "Ti", "Ti", "Ti", "Ti", "Ti", "Ti", "Ti", "Ti", "Ti", "Ti", "Ti", "Ti", "Ti", "Ti", "Ti", "Ti", "Ti", "Ti", "Ti", "Ti", "Ti", "Ti", "Ti", "Ti", "Ti", "Ti", "Ti", "Ti", "Ti", "Ti", "Ti", "Ti", "Ti", "Ti", "Ti", "Ti", "Ti", "Ti", "Ti", "Ti", "Ti", "Ti", "Ti", "Ti", "Ti", "Ti", "Ti", "Ti", "Ti", "Ti", "Ti", "Ti", "Ti", "Ti", "Ti", "Ti", "Ti", "Ti", "Ti", "Ti", "Ti", "Ti", "Ti", "Ti", "Ti", "Ti", "Ti", "Ti"], "cell": [[11.7404, 0.0, 0.0], [-5.8702, 10.167485, 0.0], [0.0, 0.0, 13.9107]], "positions": [[0.0, 0.0, 0.0], [0.0, 1.694581, 2.31845], [0.0, 0.0, 4.6369], [0.0, 1.694581, 6.95535], [0.0, 0.0, 9.2738], [0.0, 1.694581, 11.59225], [-1.46755, 2.541871, 0.0], [-1.46755, 4.236452, 2.31845], [-1.46755, 2.541871, 4.6369], [-1.46755, 4.236452, 6.95535], [-1.46755, 2.541871, 9.2738], [-1.46755, 4.236452, 11.59225], [-2.9351, 5.083742, 0.0], [-2.9351, 6.778323, 2.31845], [-2.9351, 5.083742, 4.6369], [-2.9351, 6.778323, 6.95535], [-2.9351, 5.083742, 9.2738], [-2.9351, 6.778323, 11.59225], [-4.40265, 7.625613, 0.0], [-4.40265, 9.320194, 2.31845], [-4.40265, 7.625613, 4.6369], [-4.40265, 9.320194, 6.95535], [-4.40265, 7.625613, 9.2738], [-4.40265, 9.320194, 11.59225], [2.9351, 0.0, 0.0], [2.9351, 1.694581, 2.31845], [2.9351, 0.0, 4.6369], [2.9351, 1.694581, 6.95535], [2.9351, 0.0, 9.2738], [2.9351, 1.694581, 11.59225], [1.46755, 2.541871, 0.0], [1.46755, 4.236452, 2.31845], [1.46755, 2.541871, 4.6369], [1.46755, 4.236452, 6.95535], [1.46755, 2.541871, 9.2738], [1.46755, 4.236452, 11.59225], [0.0, 5.083742, 0.0], [0.0, 6.778323, 2.31845], [0.0, 5.083742, 4.6369], [0.0, 6.778323, 6.95535], [0.0, 5.083742, 9.2738], [0.0, 6.778323, 11.59225], [-1.46755, 7.625613, 0.0], [-1.46755, 9.320194, 2.31845], [-1.46755, 7.625613, 4.6369], [-1.46755, 9.320194, 6.95535], [-1.46755, 7.625613, 9.2738], [-1.46755, 9.320194, 11.59225], [5.8702, 0.0, 0.0], [5.8702, 1.694581, 2.31845], [5.8702, 0.0, 4.6369], [5.8702, 1.694581, 6.95535], [5.8702, 0.0, 9.2738], [5.8702, 1.694581, 11.59225], [4.40265, 2.541871, 0.0], [4.40265, 4.236452, 2.31845], [4.40265, 2.541871, 4.6369], [4.40265, 4.236452, 6.95535], [4.40265, 2.541871, 9.2738], [4.40265, 4.236452, 11.59225], [2.9351, 5.083742, 0.0], [2.9351, 6.778323, 2.31845], [2.9351, 5.083742, 4.6369], [2.9351, 6.778323, 6.95535], [2.9351, 5.083742, 9.2738], [2.9351, 6.778323, 11.59225], [1.46755, 7.625613, 0.0], [1.46755, 9.320194, 2.31845], [1.46755, 7.625613, 4.6369], [1.46755, 9.320194, 6.95535], [1.46755, 7.625613, 9.2738], [1.46755, 9.320194, 11.59225], [8.8053, 0.0, 0.0], [8.8053, 1.694581, 2.31845], [8.8053, 0.0, 4.6369], [8.8053, 1.694581, 6.95535], [8.8053, 0.0, 9.2738], [8.8053, 1.694581, 11.59225], [7.33775, 2.541871, 0.0], [7.33775, 4.236452, 2.31845], [7.33775, 2.541871, 4.6369], [7.33775, 4.236452, 6.95535], [7.33775, 2.541871, 9.2738], [7.33775, 4.236452, 11.59225], [5.8702, 5.083742, 0.0], [5.8702, 6.778323, 2.31845], [5.8702, 5.083742, 4.6369], [5.8702, 6.778323, 6.95535], [5.8702, 5.083742, 9.2738], [5.8702, 6.778323, 11.59225], [4.40265, 7.625613, 0.0], [4.40265, 9.320194, 2.31845], [4.40265, 7.625613, 4.6369], [4.40265, 9.320194, 6.95535], [4.40265, 7.625613, 9.2738], [4.40265, 9.320194, 11.59225]]}, "relaxed_by_dft_angstrom": {"symbols": ["Ti", "Ti", "Ti", "Ti", "Ti", "Ti", "Ti", "Ti", "Ti", "Ti", "Ti", "Ti", "Ti", "Ti", "Ti", "Ti", "Ti", "Ti", "Ti", "Ti", "Ti", "Ti", "Ti", "Ti", "Ti", "Ti", "Ti", "Ti", "Ti", "Ti", "Ti", "Ti", "Ti", "Ti", "Ti", "Ti", "Ti", "Ti", "Ti", "Ti", "Ti", "Ti", "Ti", "Ti", "Ti", "Ti", "Ti", "Ti", "Ti", "Ti", "Ti", "Ti", "Ti", "Ti", "Ti", "Ti", "Ti", "Ti", "Ti", "Ti", "Ti", "Ti", "Ti", "Ti", "Ti", "Ti", "Ti", "Ti", "Ti", "Ti", "Ti", "Ti", "Ti", "Ti", "Ti", "Ti", "Ti", "Ti", "Ti", "Ti", "Ti", "Ti", "Ti", "Ti", "Ti", "Ti", "Ti", "Ti", "Ti", "Ti", "Ti", "Ti", "Ti", "Ti", "Ti", "Ti"], "cell": [[11.7404, 0.0, 0.0], [-5.8702, 10.167485, 0.0], [0.0, 0.0, 13.9107]], "positions": [[-0.0, -0.0, -0.0], [0.0, 1.694581, 2.31845], [-0.0, -0.0, 4.6369], [0.0, 1.694581, 6.95535], [-0.0, -0.0, 9.2738], [0.0, 1.694581, 11.59225], [-1.46755, 2.541871, -0.0], [-1.46755, 4.236452, 2.31845], [-1.46755, 2.541871, 4.6369], [-1.46755, 4.236452, 6.95535], [-1.46755, 2.541871, 9.2738], [-1.46755, 4.236452, 11.59225], [-2.9351, 5.083742, -0.0], [-2.9351, 6.778323, 2.31845], [-2.9351, 5.083742, 4.6369], [-2.9351, 6.778323, 6.95535], [-2.9351, 5.083742, 9.2738], [-2.9351, 6.778323, 11.59225], [-4.40265, 7.625613, -0.0], [-4.40265, 9.320194, 2.31845], [-4.40265, 7.625613, 4.6369], [-4.40265, 9.320194, 6.95535], [-4.40265, 7.625613, 9.2738], [-4.40265, 9.320194, 11.59225], [2.9351, -0.0, -0.0], [2.9351, 1.694581, 2.31845], [2.9351, -0.0, 4.6369], [2.9351, 1.694581, 6.95535], [2.9351, -0.0, 9.2738], [2.9351, 1.694581, 11.59225], [1.46755, 2.541871, -0.0], [1.46755, 4.236452, 2.31845], [1.46755, 2.541871, 4.6369], [1.46755, 4.236452, 6.95535], [1.46755, 2.541871, 9.2738], [1.46755, 4.236452, 11.59225], [-0.0, 5.083742, -0.0], [-0.0, 6.778323, 2.31845], [-0.0, 5.083742, 4.6369], [-0.0, 6.778323, 6.95535], [-0.0, 5.083742, 9.2738], [-0.0, 6.778323, 11.59225], [-1.46755, 7.625613, -0.0], [-1.46755, 9.320194, 2.31845], [-1.46755, 7.625613, 4.6369], [-1.46755, 9.320194, 6.95535], [-1.46755, 7.625613, 9.2738], [-1.46755, 9.320194, 11.59225], [5.8702, -0.0, -0.0], [5.8702, 1.694581, 2.31845], [5.8702, -0.0, 4.6369], [5.8702, 1.694581, 6.95535], [5.8702, -0.0, 9.2738], [5.8702, 1.694581, 11.59225], [4.40265, 2.541871, -0.0], [4.40265, 4.236452, 2.31845], [4.40265, 2.541871, 4.6369], [4.40265, 4.236452, 6.95535], [4.40265, 2.541871, 9.2738], [4.40265, 4.236452, 11.59225], [2.9351, 5.083742, -0.0], [2.9351, 6.778323, 2.31845], [2.9351, 5.083742, 4.6369], [2.9351, 6.778323, 6.95535], [2.9351, 5.083742, 9.2738], [2.9351, 6.778323, 11.59225], [1.46755, 7.625613, -0.0], [1.46755, 9.320194, 2.31845], [1.46755, 7.625613, 4.6369], [1.46755, 9.320194, 6.95535], [1.46755, 7.625613, 9.2738], [1.46755, 9.320194, 11.59225], [8.8053, -0.0, -0.0], [8.8053, 1.694581, 2.31845], [8.8053, -0.0, 4.6369], [8.8053, 1.694581, 6.95535], [8.8053, -0.0, 9.2738], [8.8053, 1.694581, 11.59225], [7.33775, 2.541871, -0.0], [7.33775, 4.236452, 2.31845], [7.33775, 2.541871, 4.6369], [7.33775, 4.236452, 6.95535], [7.33775, 2.541871, 9.2738], [7.33775, 4.236452, 11.59225], [5.8702, 5.083742, -0.0], [5.8702, 6.778323, 2.31845], [5.8702, 5.083742, 4.6369], [5.8702, 6.778323, 6.95535], [5.8702, 5.083742, 9.2738], [5.8702, 6.778323, 11.59225], [4.40265, 7.625613, -0.0], [4.40265, 9.320194, 2.31845], [4.40265, 7.625613, 4.6369], [4.40265, 9.320194, 6.95535], [4.40265, 7.625613, 9.2738], [4.40265, 9.320194, 11.59225]]}}, {"cell": "grain with one Ni", "site": "in place of one Ti, 12 neighbours at 2.78–2.91 Å and the next at 4.15", "energy_from_the_grain_eV": 0.0, "k_mesh": [5, 5, 4], "energy_eV": -243760.1484563767, "stress_GPa": [[0.4865, -0.0, -0.0], [-0.0, 0.4865, -0.0], [-0.0, -0.0, 0.6089]], "total_site_moment_bohr_magnetons": 0.0, "start_made_by": "relaxation in the learned potential PET-MAD", "start_angstrom": {"symbols": ["Ni", "Ti", "Ti", "Ti", "Ti", "Ti", "Ti", "Ti", "Ti", "Ti", "Ti", "Ti", "Ti", "Ti", "Ti", "Ti", "Ti", "Ti", "Ti", "Ti", "Ti", "Ti", "Ti", "Ti", "Ti", "Ti", "Ti", "Ti", "Ti", "Ti", "Ti", "Ti", "Ti", "Ti", "Ti", "Ti", "Ti", "Ti", "Ti", "Ti", "Ti", "Ti", "Ti", "Ti", "Ti", "Ti", "Ti", "Ti", "Ti", "Ti", "Ti", "Ti", "Ti", "Ti", "Ti", "Ti", "Ti", "Ti", "Ti", "Ti", "Ti", "Ti", "Ti", "Ti", "Ti", "Ti", "Ti", "Ti", "Ti", "Ti", "Ti", "Ti", "Ti", "Ti", "Ti", "Ti", "Ti", "Ti", "Ti", "Ti", "Ti", "Ti", "Ti", "Ti", "Ti", "Ti", "Ti", "Ti", "Ti", "Ti", "Ti", "Ti", "Ti", "Ti", "Ti", "Ti"], "cell": [[11.7404, 0.0, 0.0], [-5.8702, 10.167485, 0.0], [0.0, 0.0, 13.9107]], "positions": [[0.000944, 0.003896, 0.004883], [0.000944, 1.628175, 2.252066], [0.000944, 0.003896, 4.585919], [0.000944, 1.696569, 6.960233], [0.000944, 0.003896, 9.334547], [0.000944, 1.628175, 11.6684], [-1.489655, 2.47149, 0.004883], [-1.455705, 4.223983, 2.312408], [-1.45113, 2.544321, 4.628713], [-1.46801, 4.237323, 6.960233], [-1.45113, 2.544321, 9.291753], [-1.455705, 4.223983, 11.608058], [-2.930054, 5.090007, 0.004883], [-2.942878, 6.799842, 2.312408], [-2.934875, 5.087223, 4.631485], [-2.937478, 6.782517, 6.960233], [-2.934875, 5.087223, 9.288981], [-2.942878, 6.799842, 11.608058], [-4.477557, 7.646688, 0.004883], [-4.462589, 9.359242, 2.252066], [-4.395221, 7.643636, 4.628713], [-4.403359, 9.325045, 6.960233], [-4.395221, 7.643636, 9.291753], [-4.462589, 9.359242, 11.6684], [2.883242, 0.060996, 0.004883], [2.959277, 1.71189, 2.341347], [2.927053, -0.008783, 4.628713], [2.928928, 1.694368, 6.960233], [2.927053, -0.008783, 9.291753], [2.959277, 1.71189, 11.579119], [1.491543, 2.47149, 0.004883], [1.457593, 4.223983, 2.312408], [1.453018, 2.544321, 4.628713], [1.469898, 4.237323, 6.960233], [1.453018, 2.544321, 9.291753], [1.457593, 4.223983, 11.608058], [0.000944, 5.053497, 0.004883], [0.000944, 6.782219, 2.299642], [0.000944, 5.095689, 4.637056], [0.000944, 6.782219, 6.960233], [0.000944, 5.095689, 9.28341], [0.000944, 6.782219, 11.620824], [-1.496173, 7.646581, 0.004883], [-1.486229, 9.322833, 2.312408], [-1.459635, 7.625485, 4.637056], [-1.468524, 9.326819, 6.960233], [-1.459635, 7.625485, 9.28341], [-1.486229, 9.322833, 11.608058], [5.871144, -0.00084, 0.004883], [5.871144, 1.698502, 2.318458], [5.871144, 0.004727, 4.631485], [5.871144, 1.695545, 6.960233], [5.871144, 0.004727, 9.288981], [5.871144, 1.698502, 11.602008], [4.388582, 2.5371, 0.004883], [4.403616, 4.240336, 2.318458], [4.405462, 2.546846, 4.649488], [4.401055, 4.241814, 6.960233], [4.405462, 2.546846, 9.270977], [4.403616, 4.240336, 11.602008], [2.931942, 5.090007, 0.004883], [2.944766, 6.799842, 2.312408], [2.936764, 5.087223, 4.631485], [2.939366, 6.782517, 6.960233], [2.936764, 5.087223, 9.288981], [2.944766, 6.799842, 11.608058], [1.498062, 7.646581, 0.004883], [1.488117, 9.322833, 2.312408], [1.461523, 7.625485, 4.637056], [1.470412, 9.326819, 6.960233], [1.461523, 7.625485, 9.28341], [1.488117, 9.322833, 11.608058], [8.859046, 0.060996, 0.004883], [8.783011, 1.71189, 2.341347], [8.815235, -0.008783, 4.628713], [8.813361, 1.694368, 6.960233], [8.815235, -0.008783, 9.291753], [8.783011, 1.71189, 11.579119], [7.353706, 2.5371, 0.004883], [7.338672, 4.240336, 2.318458], [7.336826, 2.546846, 4.649488], [7.341233, 4.241814, 6.960233], [7.336826, 2.546846, 9.270977], [7.338672, 4.240336, 11.602008], [5.871144, 5.104973, 0.004883], [5.871144, 6.755392, 2.341347], [5.871144, 5.085482, 4.649488], [5.871144, 6.790437, 6.960233], [5.871144, 5.085482, 9.270977], [5.871144, 6.755392, 11.579119], [4.479445, 7.646688, 0.004883], [4.464478, 9.359242, 2.252066], [4.397109, 7.643636, 4.628713], [4.405247, 9.325045, 6.960233], [4.397109, 7.643636, 9.291753], [4.464478, 9.359242, 11.6684]]}, "relaxed_by_dft_angstrom": {"symbols": ["Ni", "Ti", "Ti", "Ti", "Ti", "Ti", "Ti", "Ti", "Ti", "Ti", "Ti", "Ti", "Ti", "Ti", "Ti", "Ti", "Ti", "Ti", "Ti", "Ti", "Ti", "Ti", "Ti", "Ti", "Ti", "Ti", "Ti", "Ti", "Ti", "Ti", "Ti", "Ti", "Ti", "Ti", "Ti", "Ti", "Ti", "Ti", "Ti", "Ti", "Ti", "Ti", "Ti", "Ti", "Ti", "Ti", "Ti", "Ti", "Ti", "Ti", "Ti", "Ti", "Ti", "Ti", "Ti", "Ti", "Ti", "Ti", "Ti", "Ti", "Ti", "Ti", "Ti", "Ti", "Ti", "Ti", "Ti", "Ti", "Ti", "Ti", "Ti", "Ti", "Ti", "Ti", "Ti", "Ti", "Ti", "Ti", "Ti", "Ti", "Ti", "Ti", "Ti", "Ti", "Ti", "Ti", "Ti", "Ti", "Ti", "Ti", "Ti", "Ti", "Ti", "Ti", "Ti", "Ti"], "cell": [[11.7404, 0.0, 0.0], [-5.8702, 10.167485, 0.0], [0.0, 0.0, 13.9107]], "positions": [[0.000944, 0.003896, 0.004883], [0.000944, 1.641869, 2.254281], [0.000944, 0.003896, 4.575375], [0.000944, 1.694042, 6.960233], [0.000944, 0.003896, 9.345091], [0.000944, 1.641869, 11.666185], [-1.507743, 2.493637, 0.004883], [-1.459919, 4.235309, 2.311575], [-1.446966, 2.540761, 4.629868], [-1.468308, 4.239025, 6.960233], [-1.446966, 2.540761, 9.290598], [-1.459919, 4.235309, 11.608891], [-2.93476, 5.08729, 0.004883], [-2.935177, 6.790531, 2.311575], [-2.939147, 5.084757, 4.629507], [-2.936153, 6.781407, 6.960233], [-2.939147, 5.084757, 9.290959], [-2.935177, 6.790531, 11.608891], [-4.467421, 7.619949, 0.004883], [-4.45073, 9.352395, 2.254281], [-4.396221, 7.649022, 4.629868], [-4.405547, 9.326308, 6.960233], [-4.396221, 7.649022, 9.290598], [-4.45073, 9.352395, 11.666185], [2.911467, 0.065587, 0.004883], [2.963753, 1.714475, 2.352942], [2.921889, -0.01061, 4.629868], [2.927468, 1.693526, 6.960233], [2.921889, -0.01061, 9.290598], [2.963753, 1.714475, 11.567524], [1.509631, 2.493637, 0.004883], [1.461807, 4.235309, 2.311575], [1.448854, 2.540761, 4.629868], [1.470196, 4.239025, 6.960233], [1.448854, 2.540761, 9.290598], [1.461807, 4.235309, 11.608891], [0.000944, 5.046502, 0.004883], [0.000944, 6.782219, 2.291029], [0.000944, 5.100693, 4.637559], [0.000944, 6.782219, 6.960233], [0.000944, 5.100693, 9.282907], [0.000944, 6.782219, 11.629437], [-1.502232, 7.650078, 0.004883], [-1.474314, 9.320819, 2.311575], [-1.4553, 7.622983, 4.637559], [-1.466901, 9.326227, 6.960233], [-1.4553, 7.622983, 9.282907], [-1.474314, 9.320819, 11.608891], [5.871144, 0.004593, 0.004883], [5.871144, 1.70521, 2.32172], [5.871144, 0.00966, 4.629507], [5.871144, 1.693394, 6.960233], [5.871144, 0.00966, 9.290959], [5.871144, 1.70521, 11.598746], [4.407549, 2.548051, 0.004883], [4.409425, 4.236982, 2.32172], [4.405818, 2.547051, 4.650435], [4.399192, 4.24289, 6.960233], [4.405818, 2.547051, 9.270031], [4.409425, 4.236982, 11.598746], [2.936648, 5.08729, 0.004883], [2.937065, 6.790531, 2.311575], [2.941036, 5.084757, 4.629507], [2.938041, 6.781407, 6.960233], [2.941036, 5.084757, 9.290959], [2.937065, 6.790531, 11.608891], [1.50412, 7.650078, 0.004883], [1.476202, 9.320819, 2.311575], [1.457189, 7.622983, 4.637559], [1.468789, 9.326227, 6.960233], [1.457189, 7.622983, 9.282907], [1.476202, 9.320819, 11.608891], [8.830821, 0.065587, 0.004883], [8.778535, 1.714475, 2.352942], [8.8204, -0.01061, 4.629868], [8.81482, 1.693526, 6.960233], [8.8204, -0.01061, 9.290598], [8.778535, 1.714475, 11.567524], [7.334739, 2.548051, 0.004883], [7.332863, 4.236982, 2.32172], [7.33647, 2.547051, 4.650435], [7.343096, 4.24289, 6.960233], [7.33647, 2.547051, 9.270031], [7.332863, 4.236982, 11.598746], [5.871144, 5.083072, 0.004883], [5.871144, 6.750224, 2.352942], [5.871144, 5.085071, 4.650435], [5.871144, 6.792122, 6.960233], [5.871144, 5.085071, 9.270031], [5.871144, 6.750224, 11.567524], [4.469309, 7.619949, 0.004883], [4.452618, 9.352395, 2.254281], [4.398109, 7.649022, 4.629868], [4.407435, 9.326308, 6.960233], [4.398109, 7.649022, 9.290598], [4.452618, 9.352395, 11.666185]]}}, {"cell": "close-packed stack, pure, with no fault", "k_mesh": [15, 15, 6], "energy_eV": -60104.81700104462, "stress_GPa": [[-0.0911, -0.0, 0.0], [-0.0, -0.0911, 0.0], [0.0, 0.0, -0.0926]], "total_site_moment_bohr_magnetons": 0.0, "start_made_by": "the ideal lattice", "start_angstrom": {"symbols": ["Ti", "Ti", "Ti", "Ti", "Ti", "Ti", "Ti", "Ti", "Ti", "Ti", "Ti", "Ti", "Ti", "Ti", "Ti", "Ti", "Ti", "Ti", "Ti", "Ti", "Ti", "Ti", "Ti", "Ti"], "cell": [[5.87, 0.0, 0.0], [2.935, 5.083569, 0.0], [0.0, 0.0, 13.911]], "positions": [[0.0, 0.0, 0.0], [7.3375, 4.236308, 2.3185], [1.4675, 2.541785, 0.0], [5.87, 1.694523, 2.3185], [2.935, 0.0, 0.0], [4.4025, 4.236308, 2.3185], [4.4025, 2.541785, 0.0], [2.935, 1.694523, 2.3185], [0.0, 0.0, 4.637], [7.3375, 4.236308, 6.9555], [1.4675, 2.541785, 4.637], [5.87, 1.694523, 6.9555], [2.935, 0.0, 4.637], [4.4025, 4.236308, 6.9555], [4.4025, 2.541785, 4.637], [2.935, 1.694523, 6.9555], [0.0, 0.0, 9.274], [7.3375, 4.236308, 11.5925], [1.4675, 2.541785, 9.274], [5.87, 1.694523, 11.5925], [2.935, 0.0, 9.274], [4.4025, 4.236308, 11.5925], [4.4025, 2.541785, 9.274], [2.935, 1.694523, 11.5925]]}, "relaxed_by_dft_angstrom": {"symbols": ["Ti", "Ti", "Ti", "Ti", "Ti", "Ti", "Ti", "Ti", "Ti", "Ti", "Ti", "Ti", "Ti", "Ti", "Ti", "Ti", "Ti", "Ti", "Ti", "Ti", "Ti", "Ti", "Ti", "Ti"], "cell": [[5.87, 0.0, 0.0], [2.935, 5.083569, 0.0], [0.0, 0.0, 13.911]], "positions": [[-0.0, 0.0, 0.0], [7.3375, 4.236308, 2.3185], [1.4675, 2.541785, 0.0], [5.87, 1.694523, 2.3185], [2.935, 0.0, 0.0], [4.4025, 4.236308, 2.3185], [4.4025, 2.541785, 0.0], [2.935, 1.694523, 2.3185], [-0.0, 0.0, 4.637], [7.3375, 4.236308, 6.9555], [1.4675, 2.541785, 4.637], [5.87, 1.694523, 6.9555], [2.935, 0.0, 4.637], [4.4025, 4.236308, 6.9555], [4.4025, 2.541785, 4.637], [2.935, 1.694523, 6.9555], [-0.0, 0.0, 9.274], [7.3375, 4.236308, 11.5925], [1.4675, 2.541785, 9.274], [5.87, 1.694523, 11.5925], [2.935, 0.0, 9.274], [4.4025, 4.236308, 11.5925], [4.4025, 2.541785, 9.274], [2.935, 1.694523, 11.5925]]}}, {"cell": "close-packed stack, pure, with a fault", "k_mesh": [15, 15, 6], "energy_eV": -60104.166062664975, "stress_GPa": [[0.0061, 0.0, -0.0003], [0.0, 0.0061, 0.0002], [-0.0003, 0.0002, -1.2946]], "total_site_moment_bohr_magnetons": 0.0, "start_made_by": "the ideal lattice", "start_angstrom": {"symbols": ["Ti", "Ti", "Ti", "Ti", "Ti", "Ti", "Ti", "Ti", "Ti", "Ti", "Ti", "Ti", "Ti", "Ti", "Ti", "Ti", "Ti", "Ti", "Ti", "Ti", "Ti", "Ti", "Ti", "Ti"], "cell": [[5.87, 0.0, 0.0], [2.935, 5.083569, 0.0], [-1.4675, 0.847262, 13.911]], "positions": [[0.0, 0.0, 0.0], [7.3375, 4.236308, 2.3185], [1.4675, 2.541785, 0.0], [5.87, 1.694523, 2.3185], [2.935, 0.0, 0.0], [4.4025, 4.236308, 2.3185], [4.4025, 2.541785, 0.0], [2.935, 1.694523, 2.3185], [2.935, 5.083569, 4.637], [1.4675, 4.236308, 6.9555], [1.4675, 2.541785, 4.637], [-0.0, 1.694523, 6.9555], [5.87, 5.083569, 4.637], [4.4025, 4.236308, 6.9555], [4.4025, 2.541785, 4.637], [2.935, 1.694523, 6.9555], [2.935, 5.083569, 9.274], [1.4675, 4.236308, 11.5925], [1.4675, 2.541785, 9.274], [-0.0, 1.694523, 11.5925], [5.87, 5.083569, 9.274], [4.4025, 4.236308, 11.5925], [4.4025, 2.541785, 9.274], [2.935, 1.694523, 11.5925]]}, "relaxed_by_dft_angstrom": {"symbols": ["Ti", "Ti", "Ti", "Ti", "Ti", "Ti", "Ti", "Ti", "Ti", "Ti", "Ti", "Ti", "Ti", "Ti", "Ti", "Ti", "Ti", "Ti", "Ti", "Ti", "Ti", "Ti", "Ti", "Ti"], "cell": [[5.87, 0.0, 0.0], [2.935, 5.083569, 0.0], [-1.4675, 0.847262, 13.911]], "positions": [[0.000113, -6.5e-05, 0.008602], [7.337815, 4.236126, 2.331054], [1.467613, 2.541719, 0.008602], [5.870315, 1.694342, 2.331054], [2.935113, -6.5e-05, 0.008602], [4.402815, 4.236126, 2.331054], [4.402613, 2.541719, 0.008602], [2.935315, 1.694342, 2.331054], [2.935317, 5.083386, 4.650367], [1.467183, 4.236491, 6.942133], [1.467817, 2.541601, 4.650367], [-0.000317, 1.694707, 6.942133], [5.870317, 5.083386, 4.650367], [4.402183, 4.236491, 6.942133], [4.402817, 2.541601, 4.650367], [2.934683, 1.694707, 6.942133], [2.934685, 5.083751, 9.261446], [1.467387, 4.236373, 11.583898], [1.467185, 2.541966, 9.261446], [-0.000113, 1.694589, 11.583898], [5.869685, 5.083751, 9.261446], [4.402387, 4.236373, 11.583898], [4.402185, 2.541966, 9.261446], [2.934887, 1.694589, 11.583898]]}}, {"cell": "close-packed stack, one Ni, with no fault", "k_mesh": [15, 15, 6], "energy_eV": -63445.70095200554, "stress_GPa": [[-0.5616, -0.0, 0.0], [-0.0, -0.5616, 0.0], [0.0, 0.0, 0.845]], "total_site_moment_bohr_magnetons": 0.0, "start_made_by": "the ideal lattice", "start_angstrom": {"symbols": ["Ni", "Ti", "Ti", "Ti", "Ti", "Ti", "Ti", "Ti", "Ti", "Ti", "Ti", "Ti", "Ti", "Ti", "Ti", "Ti", "Ti", "Ti", "Ti", "Ti", "Ti", "Ti", "Ti", "Ti"], "cell": [[5.83, 0.0, 0.0], [2.915, 5.048928, 0.0], [0.0, 0.0, 13.812]], "positions": [[0.0, 0.0, 0.0], [7.2875, 4.20744, 2.302], [1.4575, 2.524464, 0.0], [5.83, 1.682976, 2.302], [2.915, 0.0, 0.0], [4.3725, 4.20744, 2.302], [4.3725, 2.524464, 0.0], [2.915, 1.682976, 2.302], [0.0, 0.0, 4.604], [7.2875, 4.20744, 6.906], [1.4575, 2.524464, 4.604], [5.83, 1.682976, 6.906], [2.915, 0.0, 4.604], [4.3725, 4.20744, 6.906], [4.3725, 2.524464, 4.604], [2.915, 1.682976, 6.906], [0.0, 0.0, 9.208], [7.2875, 4.20744, 11.51], [1.4575, 2.524464, 9.208], [5.83, 1.682976, 11.51], [2.915, 0.0, 9.208], [4.3725, 4.20744, 11.51], [4.3725, 2.524464, 9.208], [2.915, 1.682976, 11.51]]}, "relaxed_by_dft_angstrom": {"symbols": ["Ni", "Ti", "Ti", "Ti", "Ti", "Ti", "Ti", "Ti", "Ti", "Ti", "Ti", "Ti", "Ti", "Ti", "Ti", "Ti", "Ti", "Ti", "Ti", "Ti", "Ti", "Ti", "Ti", "Ti"], "cell": [[5.83, 0.0, 0.0], [2.915, 5.048928, 0.0], [0.0, 0.0, 13.812]], "positions": [[-0.0, 0.0, -0.0], [7.32504, 4.229114, 2.190648], [1.533092, 2.480821, -0.0], [5.83, 1.639629, 2.190648], [2.915, 0.087286, -0.0], [4.33496, 4.229114, 2.190648], [4.296908, 2.480821, -0.0], [2.915, 1.682976, 2.338766], [-0.0, -0.0, 4.495936], [7.293319, 4.2108, 6.906], [1.440088, 2.534517, 4.576073], [5.83, 1.676256, 6.906], [2.915, -0.020105, 4.576073], [4.366681, 4.2108, 6.906], [4.389912, 2.534517, 4.576073], [2.915, 1.682976, 6.906], [-0.0, -0.0, 9.316064], [7.32504, 4.229114, 11.621352], [1.440088, 2.534517, 9.235927], [5.83, 1.639629, 11.621352], [2.915, -0.020105, 9.235927], [4.33496, 4.229114, 11.621352], [4.389912, 2.534517, 9.235927], [2.915, 1.682976, 11.473234]]}}, {"cell": "close-packed stack, one Ni in layer 1 from a fault", "k_mesh": [15, 15, 6], "energy_eV": -63445.08871119323, "stress_GPa": [[-0.0393, 0.0098, 0.0039], [0.0098, -0.028, -0.0022], [0.0039, -0.0022, -0.9667]], "total_site_moment_bohr_magnetons": 0.0, "start_made_by": "the ideal lattice", "start_angstrom": {"symbols": ["Ni", "Ti", "Ti", "Ti", "Ti", "Ti", "Ti", "Ti", "Ti", "Ti", "Ti", "Ti", "Ti", "Ti", "Ti", "Ti", "Ti", "Ti", "Ti", "Ti", "Ti", "Ti", "Ti", "Ti"], "cell": [[5.83, 0.0, 0.0], [2.915, 5.048928, 0.0], [-1.4575, 0.841488, 13.812]], "positions": [[0.0, 0.0, 0.0], [7.2875, 4.20744, 2.302], [1.4575, 2.524464, 0.0], [5.83, 1.682976, 2.302], [2.915, 0.0, 0.0], [4.3725, 4.20744, 2.302], [4.3725, 2.524464, 0.0], [2.915, 1.682976, 2.302], [2.915, 5.048928, 4.604], [1.4575, 4.20744, 6.906], [1.4575, 2.524464, 4.604], [-0.0, 1.682976, 6.906], [5.83, 5.048928, 4.604], [4.3725, 4.20744, 6.906], [4.3725, 2.524464, 4.604], [2.915, 1.682976, 6.906], [2.915, 5.048928, 9.208], [1.4575, 4.20744, 11.51], [1.4575, 2.524464, 9.208], [-0.0, 1.682976, 11.51], [5.83, 5.048928, 9.208], [4.3725, 4.20744, 11.51], [4.3725, 2.524464, 9.208], [2.915, 1.682976, 11.51]]}, "relaxed_by_dft_angstrom": {"symbols": ["Ni", "Ti", "Ti", "Ti", "Ti", "Ti", "Ti", "Ti", "Ti", "Ti", "Ti", "Ti", "Ti", "Ti", "Ti", "Ti", "Ti", "Ti", "Ti", "Ti", "Ti", "Ti", "Ti", "Ti"], "cell": [[5.83, 0.0, 0.0], [2.915, 5.048928, 0.0], [-1.4575, 0.841488, 13.812]], "positions": [[-0.015946, 0.009206, -0.045842], [7.330822, 4.229295, 2.218356], [1.458381, 2.523955, 0.02812], [5.832734, 1.634531, 2.218356], [2.898513, 0.012874, 0.031989], [4.336776, 4.228065, 2.221522], [4.353107, 2.532305, 0.031989], [2.91393, 1.683594, 2.385943], [2.917384, 5.047552, 4.499572], [1.461796, 4.207631, 6.887518], [1.441425, 2.533745, 4.609159], [0.001983, 1.679161, 6.887518], [5.8321, 5.030745, 4.599583], [4.369989, 4.20889, 6.863289], [4.389297, 2.531736, 4.599583], [2.913687, 1.683734, 6.922421], [2.896089, 5.059846, 9.212444], [1.464658, 4.209829, 11.576726], [1.462307, 2.521689, 9.298558], [0.00151, 1.675583, 11.576726], [5.854149, 5.061717, 9.237215], [4.373131, 4.207076, 11.419606], [4.373499, 2.497156, 9.237215], [2.928679, 1.675078, 11.602433]]}}, {"cell": "close-packed stack, one Ni in layer 2 from a fault", "k_mesh": [15, 15, 6], "energy_eV": -63445.211832710374, "stress_GPa": [[-0.2642, 0.0321, 0.0017], [0.0321, -0.2271, -0.001], [0.0017, -0.001, -0.1839]], "total_site_moment_bohr_magnetons": 0.0, "start_made_by": "the ideal lattice", "start_angstrom": {"symbols": ["Ti", "Ni", "Ti", "Ti", "Ti", "Ti", "Ti", "Ti", "Ti", "Ti", "Ti", "Ti", "Ti", "Ti", "Ti", "Ti", "Ti", "Ti", "Ti", "Ti", "Ti", "Ti", "Ti", "Ti"], "cell": [[5.83, 0.0, 0.0], [2.915, 5.048928, 0.0], [-1.4575, 0.841488, 13.812]], "positions": [[0.0, 0.0, 0.0], [7.2875, 4.20744, 2.302], [1.4575, 2.524464, 0.0], [5.83, 1.682976, 2.302], [2.915, 0.0, 0.0], [4.3725, 4.20744, 2.302], [4.3725, 2.524464, 0.0], [2.915, 1.682976, 2.302], [2.915, 5.048928, 4.604], [1.4575, 4.20744, 6.906], [1.4575, 2.524464, 4.604], [-0.0, 1.682976, 6.906], [5.83, 5.048928, 4.604], [4.3725, 4.20744, 6.906], [4.3725, 2.524464, 4.604], [2.915, 1.682976, 6.906], [2.915, 5.048928, 9.208], [1.4575, 4.20744, 11.51], [1.4575, 2.524464, 9.208], [-0.0, 1.682976, 11.51], [5.83, 5.048928, 9.208], [4.3725, 4.20744, 11.51], [4.3725, 2.524464, 9.208], [2.915, 1.682976, 11.51]]}, "relaxed_by_dft_angstrom": {"symbols": ["Ti", "Ni", "Ti", "Ti", "Ti", "Ti", "Ti", "Ti", "Ti", "Ti", "Ti", "Ti", "Ti", "Ti", "Ti", "Ti", "Ti", "Ti", "Ti", "Ti", "Ti", "Ti", "Ti", "Ti"], "cell": [[5.83, 0.0, 0.0], [2.915, 5.048928, 0.0], [-1.4575, 0.841488, 13.812]], "positions": [[-0.016708, -0.01089, 0.118913], [7.283301, 4.209865, 2.274496], [1.458577, 2.544379, 0.118913], [5.744473, 1.732355, 2.327619], [2.938082, -0.013327, 0.13581], [4.363687, 4.115698, 2.325333], [4.370267, 2.525753, -0.035581], [2.990044, 1.736479, 2.325333], [2.874116, 5.026843, 4.494294], [1.459024, 4.20656, 6.774284], [1.456185, 2.570913, 4.494294], [0.018558, 1.672261, 6.889371], [5.876525, 5.022067, 4.474953], [4.369832, 4.228734, 6.864483], [4.373324, 2.523988, 4.666361], [2.895225, 1.674639, 6.864483], [2.914978, 5.055536, 9.200539], [1.439204, 4.218003, 11.509795], [1.451766, 2.521179, 9.200539], [0.00064, 1.682607, 11.636552], [5.832141, 5.047692, 9.162738], [4.395035, 4.215775, 11.534234], [4.382674, 2.51859, 9.228013], [2.919049, 1.659292, 11.534234]]}}, {"cell": "close-packed stack, one Ni in layer 3 from a fault", "k_mesh": [15, 15, 6], "energy_eV": -63445.091147327636, "stress_GPa": [[-0.4745, -0.0014, 0.0206], [-0.0014, -0.4761, -0.0119], [0.0206, -0.0119, -0.2526]], "total_site_moment_bohr_magnetons": 0.0, "start_made_by": "the ideal lattice", "start_angstrom": {"symbols": ["Ti", "Ti", "Ti", "Ti", "Ti", "Ti", "Ti", "Ti", "Ni", "Ti", "Ti", "Ti", "Ti", "Ti", "Ti", "Ti", "Ti", "Ti", "Ti", "Ti", "Ti", "Ti", "Ti", "Ti"], "cell": [[5.83, 0.0, 0.0], [2.915, 5.048928, 0.0], [-1.4575, 0.841488, 13.812]], "positions": [[0.0, 0.0, 0.0], [7.2875, 4.20744, 2.302], [1.4575, 2.524464, 0.0], [5.83, 1.682976, 2.302], [2.915, 0.0, 0.0], [4.3725, 4.20744, 2.302], [4.3725, 2.524464, 0.0], [2.915, 1.682976, 2.302], [2.915, 5.048928, 4.604], [1.4575, 4.20744, 6.906], [1.4575, 2.524464, 4.604], [-0.0, 1.682976, 6.906], [5.83, 5.048928, 4.604], [4.3725, 4.20744, 6.906], [4.3725, 2.524464, 4.604], [2.915, 1.682976, 6.906], [2.915, 5.048928, 9.208], [1.4575, 4.20744, 11.51], [1.4575, 2.524464, 9.208], [-0.0, 1.682976, 11.51], [5.83, 5.048928, 9.208], [4.3725, 4.20744, 11.51], [4.3725, 2.524464, 9.208], [2.915, 1.682976, 11.51]]}, "relaxed_by_dft_angstrom": {"symbols": ["Ti", "Ti", "Ti", "Ti", "Ti", "Ti", "Ti", "Ti", "Ni", "Ti", "Ti", "Ti", "Ti", "Ti", "Ti", "Ti", "Ti", "Ti", "Ti", "Ti", "Ti", "Ti", "Ti", "Ti"], "cell": [[5.83, 0.0, 0.0], [2.915, 5.048928, 0.0], [-1.4575, 0.841488, 13.812]], "positions": [[-0.002927, 0.00169, 0.141377], [7.328111, 4.227173, 2.428141], [1.441602, 2.533643, 0.018133], [5.833216, 1.637939, 2.428141], [2.915339, -0.017978, 0.024431], [4.332242, 4.230683, 2.43168], [4.388239, 2.53316, 0.024431], [2.914561, 1.683229, 2.274624], [2.907389, 5.053322, 4.609311], [1.495224, 4.226671, 6.786435], [1.535261, 2.479569, 4.614383], [0.002208, 1.640691, 6.786435], [5.831866, 5.137392, 4.612125], [4.331727, 4.23098, 6.773497], [4.296821, 2.478616, 4.612125], [2.914237, 1.683417, 6.937602], [2.914014, 5.049497, 9.075721], [1.457988, 4.214677, 11.507286], [1.440587, 2.534229, 9.185861], [-0.006024, 1.678934, 11.507286], [5.834662, 5.029036, 9.169384], [4.371436, 4.208054, 11.468544], [4.392058, 2.530372, 9.169384], [2.92016, 1.679997, 11.533661]]}}], "run_times": ["r²SCAN lattice constants in the DFT code (2 atoms): 86 s on 16 vCPUs (Intel Xeon).", "r²SCAN equation of state in the DFT code (2 atoms): 23 s on 16 vCPUs (Intel Xeon).", "vibrations with the learned potential PET-MAD (96 atoms): 45 s on 16 vCPUs (AMD EPYC).", "search for sites, and vibrations, with the learned potential PET-MAD (96 atoms): 68 s on 16 vCPUs (Intel Xeon).", "r²SCAN relaxation, 4 runs (24 to 96 atoms): 23 to 293 s each on 16 vCPUs (AMD EPYC).", "r²SCAN relaxation, 4 runs (24 atoms): 325 to 700 s each on 60 vCPUs (AMD EPYC).", "search for states of lower symmetry with the learned potential PET-MAD (24 atoms): 33 s on 16 vCPUs (AMD EPYC)."]}